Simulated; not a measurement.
{"formula": "SrMgRhCu", "space_group": "R3m", "property": "optical response and colour of a metal", "method": {"name": "r²SCAN", "program": "dft", "known_error": "In our tests on 21 metals, its reflectance near 633 nm missed the measured one by 4 percentage points in the median, but by 19 to 28 in copper, TiN and AuAl₂, and in an earlier test by 38 in VN."}, "notes": ["The spectrum is that of independent particles, without local fields or spin–orbit coupling. The free electrons' damping isn't calculated, but taken as 0.1 eV. The transitions between bands are smeared by 0.1 eV, and their lifetimes, which would smooth peaks and dips, are left out.", "A reflectance is a flat surface's at normal incidence, and the colour is that of its mirror reflection in daylight. They and ε are means over polarisations. The film is free-standing and has that mean ε, and the sunlight is AM1.5G. The sphere is far smaller than the wavelength, and a value for a range is a mean over photon energy.", "r²SCAN puts the filled d bands of Cu too high, so any transitions from them begin too low, in a true metal by some tenths of an eV.", "The lowest plasmon is taken as the first energy at which ε₁ rises through zero with an ε₂ under 2, or under 5 if that zero is sharp. The strongest peak of energy loss can lie far higher."], "structure": {"cell": {"a": 4.454, "c": 15.809}, "sites": [["Sr", "3a", 0, 0, 0], ["Mg", "3a", 0, 0, 0.4964], ["Rh", "3a", 0, 0, 0.8101], ["Cu", "3a", 0, 0, 0.1878]], "relaxed_in": "r²SCAN", "starting_structure": "a calculated one from the Alexandria database"}, "values": {"unscreened_plasma_energy_of_free_electrons_eV": 4.45, "least_unscreened_plasma_energy_over_polarisations_eV": 3.3, "polarisation_of_plasmon_and_onset": "across c", "lowest_plasmon_eV": 6.29, "interband_onset_eV": null, "reflectance_percent": {"450 nm": 50, "550 nm": 52, "633 nm": 50, "650 nm": 50}, "permittivity_at_633_nm": {"ε1": -2.3, "ε2": 13}, "interband_ε2": {"0.5 eV": 22, "0.75 eV": 17, "1 eV": 22, "1.25 eV": 15, "1.5 eV": 13, "2 eV": 13, "3 eV": 8.3, "5 eV": 3.2}, "plasmonic_quality_−ε1/ε2_at_633_nm": 0.18, "colour_CIELAB": {"L*": 77, "a*": -1, "b*": 1, "C*": 2}, "sunlight_absorbed_by_an_opaque_piece_percent": 43, "daylight_through_a_10_nm_film_percent": 35, "width_of_hyperbolic_range_eV": 0.0, "absorption_of_a_small_sphere_in_water_um2_per_um3": {"400 to 700 nm": 22, "700 to 1350 nm": 7.6}, "mean_interband_ε2_from_800_to_2500_nm": 18}, "ground_state": {"method": "r²SCAN", "program": "dft", "energy_above_hull_meV_per_atom": 74, "magnetic_order": "none"}, "notes_on_the_results": {"notes": ["The free electrons' plasma energy is 4.45 eV (4.9 across c and 3.3 along c). The plasmon is given for light polarised across c, where the crystal conducts best. With the transitions between bands, the lowest plasmon lies at 6.29 eV, where that polarisation's ε₁ rises through zero and ε₂, with the free electrons' part, is 1.2. By axis, the lowest plasmons are: 6.29 eV across c and 7.91 eV (a zero at 1.02 eV is too damped) along c.", "Up to 8 eV, the mean ε₂ of the transitions between bands has a local peak of 28 at 0.9 eV. For light polarised across c, the ε₂ of the transitions between bands is already over 1 at 0.3 eV, the lowest energy that is looked at, so no onset is given. A clear window, in which it stays under 1 just above the plasmon, is looked for only where the plasmon lies under 5 eV.", "At 633 nm, by axis, ε is −5.7 + 15i across c and 4.5 + 9.4i along c. Depending on the polarisation, it reflects 58% across c and 35% along c, a contrast of 22 points by the unrounded values.", "Between 0.5 and 5 eV, a small sphere of it in water absorbs with its most prominent peak at 4.97 eV, where its cross-section for each volume is 141 μm² per μm³ and ε is −2.1 + 2.0i for the polarisation that absorbs most. The sphere's plasmon needs ε₁ near −3.5 and a small ε₂.", "From 1.02 eV to 3.52 eV, ε₁ is negative for one polarisation and positive for another, and that is the widest of several such stretches. But to count as hyperbolic it has to be larger in size than ε₂ in both, and no such range is 0.05 eV wide. Within that stretch it comes nearest at 1.36 eV, where ε is −14 + 17i across c and 5.7 + 8.9i along c."]}, "run_times": {"this_property": ["r²SCAN single point with independent-particle optics (4 atoms, 700 k-points, 175-point k-mesh for the optics, 66 bands, k·p interpolation between the k-points): 45 s on 4 vCPUs (AMD EPYC)."]}}